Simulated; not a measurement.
{"formula": "Cu3SbSe4", "space_group": "I-42m", "property": "relaxed structure and ground state", "method": {"name": "r²SCAN+D4", "program": "dft", "in_general": "The crystal is relaxed with density functional theory in a plane-wave PAW code, using r²SCAN+D4, with spin. That is r²SCAN, a meta-GGA functional, with the D4 correction for dispersion forces. DFT starts from a learned potential's guess (PET-MAD or PET-OMat) where that lies near the starting structure, and from the starting structure too where the guess goes far. A few collinear magnetic orders are tried wherever a moment survives, and the relaxation keeps the starting symmetry unless such an order lowers it. All this is at 0 K, for perfectly ordered crystals, without zero-point energy, spin–orbit coupling or a Hubbard U. D4 adds an attraction between pairs of atoms, whose strength goes by their elements, their numbers of neighbours and their estimated charges, and a term for triples. For many elements the pairs' strength can change abruptly with the number of neighbours, which put steps of up to 40 meV per atom in the energies of their measured crystals as we scaled the cells. Such steps turned up with Be, Na, Mg, K, Ca, Cr, Mn, Fe, Co, Ni, Rb, Sr, Tc, Ru, Pd, In, Sn, Cs, Ba, Eu, Re, Os, Tl and Pb, though seldom with some of them. Smaller ones, of up to about 7 meV per atom, also turned up with some of the other elements, most often Mo and W."}, "structure": {"cell": {"a": 5.64, "c": 11.236}, "sites": [["Cu", "2a", 0, 0, 0], ["Cu", "4d", 0, 0.5, 0.25], ["Sb", "2b", 0, 0, 0.5], ["Se", "8i", 0.2342, 0.2342, 0.1337]], "relaxed_in": "r²SCAN+D4", "starting_structure": "a measured one from the Crystallography Open Database", "before_relaxation": {"space_group": "I-42m", "cell": {"a": 5.661, "c": 11.28}, "sites": [["Cu", "2a", 0, 0, 0], ["Cu", "4d", 0, 0.5, 0.25], ["Sb", "2b", 0, 0, 0.5], ["Se", "8i", 0.2421, 0.2421, 0.1313]]}}, "values": {"volume_Å3_per_atom": 22.34, "density_g_per_cm3": 5.84, "formation_energy_eV_per_atom": -0.218, "band_gap_eV": 0.0, "magnetic_order": "none"}, "measured": ["Measured at an unlisted temperature: a = 5.661 Å and c = 11.280 Å (Zeitschrift für Kristallographie 209, 685, 1994; COD 8104120). The relaxed volume is 1.1% smaller. In the measured cell, the relaxed fractional coordinates put every atom within 0.07 Å of its measured place."], "notes_on_the_results": {"notes": ["Relaxed Cu₃SbSe₄: space group I-42m, 8 atoms in the primitive cell, 22.34 Å³ per atom, 5.84 g/cm³", "Neighbours: Cu1 has 4 Se at 2.40 Å [CuSe₄ tetrahedron, angles 102 to 113°]. Cu2 has 4 Se at 2.39 Å [CuSe₄ tetrahedron, angles 107 to 114°]. Sb has 4 Se at 2.60 Å [SbSe₄ tetrahedron]. Se has 3 Cu (2 at 2.39 and 1 at 2.40 Å) and 1 Sb at 2.60 Å. The shortest Cu–Cu distance is 3.98 Å and Cu–Sb 3.98 Å.", "Formation energy: −0.218 eV per atom, from fcc Cu (space group Fm-3m), rhombohedral Sb (space group R-3m) and trigonal Se (space group P3_121).", "Magnetism: no moments. No lower state came from starting with parallel spins.", "Band gap (r²SCAN+D4): none, as the valence and conduction bands overlap, by at least 0.49 eV. The density of states at the Fermi level, averaged over about 0.1 eV, is 0.23 per eV per atom."]}, "run_times": {"this_calculation": ["r²SCAN+D4 single point, 5 runs (8 atoms): from 18 s (200 k-points, light settings) to 86 s (200 k-points, spin-polarised, light settings) on 4 vCPUs (Intel Xeon), summing to 3.7 min.", "r²SCAN+D4 relaxation (8 atoms, 200 k-points, 4 steps): 80 s on 4 vCPUs (Intel Xeon).", "r²SCAN+D4 single point with band energies, 3 runs (8 atoms, 245 k-points): from 19 s (bands at 8 k-points) to 42 s (bands at 114 k-points) on 4 vCPUs, summing to 81 s.", "r²SCAN+D4 single point with band energies (8 atoms, 245 k-points, bands at 392 k-points): 39 s on 16 vCPUs (Intel Xeon).", "Together these used 36 vCPU-minutes."]}}